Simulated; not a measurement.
{"formula": "CaNbVIr2", "space_group": "I-4m2", "property": "magnetocrystalline anisotropy and orbital moments", "method": {"name": "r²SCAN with spin–orbit coupling, in the projected form, by second variation, summed by tetrahedra", "program": "dft", "known_error": "On 20 ferromagnetic metals in our tests, given their measured structures and orders, it had the measured easy direction for 16 and the anisotropy constant within a factor of two for 10, but another order can reverse its sign. r²SCAN has no unique form for spins that can tilt. On 60 random magnets with small cells, in the DFT code but with smearing, older PAW data and coarser k-meshes, the spin–orbit part in its multicollinear form, which we trust less, differed from the projected form's by a median of 21%, and had the other sign for 6. In the projected form, second variation came within 10% of self-consistent runs for 56 of the 58 of those that had both."}, "notes": ["With so heavy an element, second variation can be a third off a self-consistent result.", "The anisotropy is for 0 K, and includes the dipolar energy. We haven't tested the orbital moments against measurements."], "caution": "The crystal's structure or ground state is in some doubt; see the notes after the results.", "structure": {"cell": {"a": 4.341, "c": 10.304}, "sites": [["Ca", "2a", 0, 0, 0], ["Nb", "2c", 0, 0.5, 0.25], ["V", "2d", 0, 0.5, 0.75], ["Ir", "4e", 0, 0, 0.3743]], "relaxed_in": "r²SCAN", "starting_structure": "a calculated one from the Alexandria database"}, "values": {"anisotropy_constant_MJ_per_m3": 0.82, "anisotropy_energy_meV_per_magnetic_atom": 0.5, "easy_axis": "c", "direction_is_clear_of_the_k_point_error": true, "orbital_moments_μB": {"spins along c": {"Nb": 0.0, "V": -0.019, "Ir": 0.012}, "spins along a": {"Nb": -0.008, "V": -0.012, "Ir": 0.01}}}, "ground_state": {"method": "r²SCAN", "program": "dft", "energy_above_hull_meV_per_atom": 67, "magnetic_order": "ferromagnetic", "kind_of_order_is_decided_in_this_method": false}, "notes_on_the_results": {"notes": ["Spin–orbit coupling is added to the collinear state by second variation. In r²SCAN the spin moments within atomic spheres are Nb −0.10, V 0.44, Ir −0.04 μB.", "The easy axis is c. Spins at right angles to it, along a, cost 0.50 meV per magnetic atom more, so K = 0.82 MJ/m³, to within about 0.13 from the k-points and how they are summed.", "In meV per magnetic atom, the energy along a less that along c is made of +0.369 from spin–orbit coupling in second variation with smearing, +0.128 from removing the smearing and +0.001 from the dipolar fields between the atoms (without a sample's shape). Half the change in each element's spin–orbit energy is Ca +0.001, Nb +0.027, V +0.021, Ir +0.019. That splits what two elements cause together equally between them, and would add up to the first part if second order were exact. Here the shares add up to +0.068, which is far from it, so they are at best a rough guide to which element causes the anisotropy.", "Orbital moments are means over a site's atoms, projected on orthogonalised (Löwdin) atomic orbitals, in second variation, and positive where parallel to the atom's spin.", "The dipolar part is summed over the spin density of the run without spin–orbit coupling. It leaves out each atom's field on itself, taking an atom to be all the points that lie nearest to it.", "In its projected form, r²SCAN sees the spin density only along the direction that is being tested, so a tilt of the spins away from that direction has no exchange field.", "By the DFT code's own check, second variation's spin–orbit part may be off even in sign, through terms of higher order in the coupling or too coarse a k-mesh.", "The finest k-mesh has 11,664 points. The directions' energies are summed on it by tetrahedra, which have no smearing but converge more slowly with the k-mesh. The density, the spin and orbital moments and the elements' shares have a Gaussian smearing of 0.1 eV. The PAW data and the cutoff, of 627 eV, are the defaults of the DFT code.", "The remaining notes are on the crystal's structure and ground state.", "The magnetic order is undecided, since the lowest states are too close to rank with confidence. DFT often gives a metal weak moments that the real one lacks, so this one's may not be real."]}, "run_times": {"this_property": ["r²SCAN single point (5 atoms, 432 k-points, spin-polarised): 69 s on 4 vCPUs (Intel Xeon).", "NumPy and SciPy, dipolar sum over the spin density: 7 s on 4 vCPUs (Intel Xeon).", "r²SCAN single point with force-theorem magnetic anisotropy, continued from the converged state, 2 runs (5 atoms, 432 k-points, spin-polarised): 6.5 min (3,456-point k-mesh for the non-self-consistent bands) and 12 min (11,664-point k-mesh for the non-self-consistent bands) on 4 vCPUs (Intel Xeon).", "Together these used 79 vCPU-minutes."]}}